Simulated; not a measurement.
{"formula": "NiPtF6", "space_group": "R-3", "property": "pair of antisites", "of": {"defect": "Ni and Pt on each other's sites", "charge": 0}, "method": {"name": "r²SCAN+U (U = 2.4 eV on Ni) supercell, relaxed in a fixed cell", "program": "dft", "known_error": "It wasn't checked against measurement; in our tests larger cells changed it by up to 0.52 eV, and may change it by more where the two atoms aren't neighbours or leave their sites."}, "notes": ["Two nearby atoms of unlike elements, from among Ni and Pt, were exchanged in a ferromagnetic supercell of 104 atoms that repeats every 11.2 Å, and all atoms were relaxed in the fixed cell.", "Only the neutral defect was calculated, though in a crystal with a gap a charged one may cost less.", "The values leave out spin–orbit coupling.", "The remaining notes are on the crystal's structure and ground state.", "In our tests on five chlorides and bromides, the gap in r²SCAN with a U was up to 1.5 eV too narrow. We have tested no fluoride, whose gap may be several eV too narrow.", "With spin–orbit coupling a gap in r²SCAN+U is usually too narrow, so it needn't be nearer the real one than the gap without.", "r²SCAN+U can choose the wrong magnetic order, or give one to a crystal that really has none."], "caution": "Some of these results are doubtful; see the notes after them.", "values": {"energy_to_exchange_two_nearby_atoms_eV": 3.02}, "structure": {"cell": {"a": 4.925, "c": 13.67}, "sites": [["Ni", "3a", 0, 0, 0], ["Pt", "3b", 0, 0, 0.5], ["F", "18f", 0.0061, 0.35, 0.2492]], "relaxed_in": "r²SCAN+U (U = 2.4 eV on Ni)", "starting_structure": "a measured one from the Crystallography Open Database"}, "ground_state": {"method": "r²SCAN+U", "program": "dft", "energy_above_hull_meV_per_atom": 0, "magnetic_order": "ferromagnetic"}, "notes_on_the_results": {"notes": ["Those differ slightly, which adds to the error of any difference between the runs, and can by itself fail a check.", "The pair is Ni–Pt (3.64 Å), whose exchange takes 3.02 eV.", "The mean distance to the atoms that were nearest to each site goes from 2.00 to 2.05 Å with Pt on Ni's site (6 F, which end at 1.91 to 2.11 Å) and from 1.95 to 1.90 Å with Ni on Pt's site (6 F, which end at 1.83 to 2.11 Å).", "The exchanged atoms' moments: Pt +0.5 μB, against +0.0 on its own site; Ni +1.0 μB, against +1.7 on its own site. Each is counted in a sphere whose size follows the atom's shortest bond, so part of a change can come from that. The crystal's gap in r²SCAN+U is 2.78 eV, and the swap leaves 1.0 electrons in it, about 0.7 eV above the valence band, and 1.0 empty states in it, about 1.2 eV above the valence band, and 3.0 empty states in it, about 2.0 eV above the valence band. Further empty levels lie down to about 0.2 eV under the conduction band.", "With a U, electrons can settle in several states. Those beside the swap weren't fully searched, and no start moved an electron between atoms, so a lower state may have been missed.", "A learned potential (PET-OMat) gave DFT its first guess, and found no other low minimum by pushing the atoms around this pair, leaving aside any in which it goes back."]}, "run_times": {"this_property": ["The learned potential PET-OMat, relaxations of a supercell with an antisite pair (104 atoms, 1 defect position): 77 s on 16 vCPUs (AMD EPYC).", "r²SCAN+U relaxation in a fixed cell, 2 runs (104 atoms, 2×2×2 k-mesh, spin-polarised): 2.0 min (5 steps) and 3.7 min (7 steps) on 16 vCPUs (AMD EPYC).", "r²SCAN+U single point (104 atoms, 2×2×2 k-mesh, spin-polarised): 11 min on 16 vCPUs (AMD EPYC).", "r²SCAN+U single point, 3 runs (spin-polarised): from 15 s (8 atoms, 351 k-points) to 4.4 min (104 atoms, 3×3×3 k-mesh) on 16 vCPUs (AMD EPYC), summing to 5.8 min.", "r²SCAN+U single point (8 atoms, 104 k-points, spin-polarised): 22 s on 4 vCPUs (AMD EPYC).", "Together these used 6.3 vCPU-hours.", "Its runs, timed or not, include those on the perfect crystal."]}}